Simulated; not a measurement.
{"formula": "BiCu3S3", "space_group": "P2_12_12_1", "property": "point defect", "of": {"defect": "Cu on Bi's site"}, "method": {"name": "r²SCAN supercell at one k-point, searched from several starting structures in PBEsol, corrected for its size, and set against HSE06's band edges", "program": "VASP 6.6.1, with our DFT code for the band edges and the permittivity, and pydefect 0.10.1 for the correction"}, "notes": ["Charges from 0 to −4 were calculated, in a supercell of 56 atoms whose images lie 10.2 Å apart. There, at one mean-value k-point, away from Γ, VASP relaxed 17 defect structures with PBEsol, and then, with r²SCAN, the best at each charge that the defect held. A relaxation stops, often at its first step in the second functional, once it is predicted to gain under 4 meV more in the first or 8 meV in the second, and that gain is counted. One that runs out of steps may have up to 50 meV left. The size correction (after Kumagai and Oba) uses a static permittivity of 12.9 to 15.9 by axis.", "Each charge's spin was chosen at a k-point that splits degenerate levels, and in PBEsol unless another came close there, so a higher one may be the true one. Only the nearest neighbours are listed, so longer bonds may be left out.", "The remaining notes are on the crystal's structure and ground state.", "r²SCAN puts Cu's and Ag's filled d levels too high, so such a compound's gap is typically 0.6 to 1.1 eV too narrow, and can close.", "With spin–orbit coupling a gap in r²SCAN is usually too narrow, so it needn't be nearer the real one than the gap without."], "caution": "Some of these results are doubtful; see the notes after them.", "values": {"stable_charges": null, "transition_levels": null, "formation_energy_with_fermi_level_at_valence_band_top_eV": null, "formation_energy_with_fermi_level_in_mid_gap_eV": null}, "structure": {"cell": {"a": 6.659, "b": 7.73, "c": 10.46}, "sites": [["Bi", "4a", 0.1232, 0.1961, 0.263], ["Cu", "4a", 0.0256, 0.5599, 0.5417], ["Cu", "4a", 0.0645, 0.1734, 0.5962], ["Cu", "4a", 0.1282, 0.3637, 0.9145], ["S", "4a", 0.0932, 0.8088, 0.4271], ["S", "4a", 0.1019, 0.8271, 0.0585], ["S", "4a", 0.118, 0.5514, 0.7491]], "relaxed_in": "r²SCAN", "starting_structure": "a measured one from the Crystallography Open Database"}, "ground_state": {"method": "r²SCAN", "program": "our DFT code", "energy_above_hull_meV_per_atom": 12, "magnetic_order": "none"}, "notes_on_the_results": {"notes": ["The band edges are HSE06's, by our DFT code, 1.7 eV apart. Aligned by the mean electrostatic potential, HSE06's valence-band top lies 0.70 eV below r²SCAN's, and its conduction-band bottom level with r²SCAN's, whose gap is 1.00 eV with the supercell's settings. These values leave out spin–orbit coupling, which narrows the ground state's gap by 0.38 eV. Unless it is said below, a deep level stays put while those edges move, so its depth changes by that edge's shift.", "The defect's levels aren't settled, since at a charge of −4 the whole cell rearranged. Started from the same rearrangement, the perfect supercell gains nothing that matters in PBEsol, so the rearrangement is the defect's own, and reaches too far for this cell.", "The study goes on without counting those runs of the defect, so none of the numbers below is settled. That leaves no calculated state at a charge of −4, though one there may be stable. It may lie far lower, so any formation energy below may be far too high, and any charge beyond those that were calculated is a guess. As the Fermi level rises through the gap, the defect's charge goes from 0 to −1, then −2. (0/−1) isn't settled: at a charge of 0, a further hole may well be held like the one before it, but this method can't show by how much. (−1/−2) lies 1.15 eV above the valence-band top and 0.56 eV below the conduction-band bottom. It isn't known whether the defect can turn positive.", "At a charge of −2, it has 3 S at 2.25 Å, where Bi had 3 S at 2.60 Å, and lies 1.2 Å off the site. At a charge of −1, with one unpaired electron and 42% of the atoms' spin on three Cu and one S, it has 3 S at 2.21 to 2.29 Å, where Bi had 3 S at 2.60 Å, and lies 1.2 Å off the site.", "Formation energy, not settled: 0.53 eV with the Fermi level in mid-gap (1.31 eV or less at the valence-band top and −0.89 eV at the conduction-band bottom), under the conditions of growth that favour the defect most, with chemical potentials, counted from the elements at 0 K, of 0.00 eV for Cu and −0.11 eV for Bi, in equilibrium with elemental Cu, solid Cu₃S₂ (structure by analogy) and solid BiCuS₂ from the Materials Project. Where the energy is below zero, the defect would form until it had moved the Fermi level. These energies put the crystal 12 meV per atom above its competing phases of other formulas, which is within the functional's error, so it is taken as level with them, which narrows the chemical potentials' range or fixes them.", "At a charge of −2 the defect can capture a hole from the valence-band top, which frees 1.15 eV. Its luminescence isn't settled, since its levels aren't, so these numbers are only for information. The atoms then move, by 4.1 amu^½ Å in mass-weighted distance, and give 0.15 eV to phonons, so the emission peaks at 1.00 eV. Of that relaxation, 0.05 eV is the correction for the cell's size, mostly for the ions' polarisation beyond it. The motion and its forces are only those within the cell. By the forces that set off that motion, the phonons' mean energy is 16 meV, and so the Huang–Rhys factor is 8.9. That makes the band 0.12 eV wide at half its height in the cold, and 0.21 eV at 300 K. The two states' parabolas cross 1.7 eV up, which is the classical barrier to capture without light. Any error in HSE06's gap passes into these energies.", "At a charge of −4 at least one starting structure didn't settle, or rearranged the whole cell, and is left out. Where Cu has a partly filled d or f shell, its levels are less sure, since r²SCAN misplaces such a shell.", "These further numbers aren't settled. A state at a charge of −4 isn't counted, since the whole cell rearranged. If it is counted, then by r²SCAN's own states, at 0, −1, −2 and −4, (0/−1) lies 0.02 eV inside the valence band, and the uncounted state at a charge of −4 misses being stable by 0.52 eV. A carrier in a wide orbital is counted from its band edge there, and moves with it from r²SCAN to HSE06. The energy of a hole in a wide orbital depends on the cell. At its one k-point, the perfect crystal's highest filled level lies 0.19 eV below the valence-band top. At a charge of −1 the search for a trapped hole found one that is bound by 0.68 eV, but only 23% of it lies on its leading atom. The distortion that traps the hole costs 0.13 eV, so that its light would peak at 0.90 eV.", "The remaining notes are on the crystal's structure and ground state.", "The ground state's band edges weren't searched for again with spin–orbit coupling, so its gap with that may be too wide."], "on_the_method": {"known_error": "This sort of defect wasn't checked systematically, but donors' levels deeper than 0.1 eV were 0.4 eV from measured ones on average, and anion vacancies' 0.6 eV; formation energies were 0.5 eV off for Schottky and Frenkel pairs, nearly all in halides, and a like calculation of neutral oxygen vacancies was 0.8 eV off."}}, "run_times": {"this_property": ["Our DFT code, r²SCAN single point (28 atoms, 24 k-points): 42 s on 4 vCPUs (AMD EPYC).", "Our DFT code, HSE06 single point with band energies (28 atoms, 36 k-points, bands at 4 k-points): 11 min on 32 vCPUs (Intel Xeon).", "Our DFT code, r²SCAN single point with band energies (28 atoms, 54 k-points, bands at 4 k-points): 18 s on 16 vCPUs (Intel Xeon).", "Our DFT code, r²SCAN DFPT Γ-point phonons, permittivity and Born charges with their ground state (28 atoms, 54 k-points, further k-points of its own for the field's response): 6.0 min on 16 vCPUs (AMD EPYC).", "pydefect, finite-size charge corrections, 23 runs: 2 to 5 s each on 4 vCPUs, summing to 61 s.", "Its runs, timed or not, include those on the perfect crystal, and any on an element, but not those behind its hull of competing phases."]}}